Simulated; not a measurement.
{"formula": "SrCl2·2H2O", "space_group": "C2/c", "property": "Seebeck coefficient against doping and temperature", "of": {"carriers": "holes"}, "method": {"name": "Boltzmann equation at a constant relaxation time, on r²SCAN's bands with spin–orbit coupling and without rVV10", "program": "The DFT code and BoltzTraP2 26.3.1", "known_error": "In our only tests with gaps over 1 eV in r²SCAN, on three oxides and TiCoSb, whose gaps reach 2.2 eV, it fell short of all 14 measured coefficients, typically by a third."}, "notes": ["BoltzTraP2 interpolated the bands from 205 k-points that symmetry leaves distinct, and misses further points near the edges by about 1 meV.", "Each mass is that of one parabolic band with as many holes and the same conductivity or Seebeck coefficient.", "While one sign of carrier conducts, the coefficient depends on how the relaxation time changes with energy, and not on its length. The second set of values has scattering in proportion to the density of states, which in doped crystals missed measurements by more, nearly always falling short, and sometimes had the wrong sign.", "The highest power factor is sought among the dopings of 10¹⁷ to 10²¹ per cm³ that give the coefficient the carriers' own sign, and leave the Fermi level within 0.5 eV of the gap.", "Doping only moves the Fermi level in the static crystal's bands, which is crude at 10²¹ per cm³. Phonon drag and polarons are left out, and whether the crystal can be so doped or so heated isn't calculated.", "The remaining notes are on the crystal's structure and ground state.", "The gap in r²SCAN+rVV10 is typically 20 to 30% too narrow, by our tests."], "caution": "Some of these results are doubtful; see the notes after them.", "structure": {"cell": {"a": 11.596, "b": 6.359, "c": 6.633, "beta": 106.23}, "sites": [["Sr", "4e", 0, 0.2391, 0.25], ["O", "8f", 0.1094, 0.0837, 0.9734], ["H", "8f", 0.1222, 0.1966, 0.8799], ["H", "8f", 0.1904, 0.0466, 0.057], ["Cl", "8f", 0.1477, 0.4068, 0.6564]], "relaxed_in": "r²SCAN+rVV10", "starting_structure": "a measured one, of the deuterated compound, from the Crystallography Open Database"}, "values": {"net_doping_per_cm3": [1e+18, 1e+19, 1e+20, 1e+21], "seebeck_coefficient_microvolt_per_K": {"300 K": [648, 450, 258, 98], "600 K": [734, 536, 338, 149], "900 K": [776, 578, 380, 185]}, "seebeck_coefficient_with_scattering_by_density_of_states_microvolt_per_K": {"300 K": [574, 377, 188, 59], "600 K": [680, 482, 287, 113], "900 K": [733, 534, 337, 146]}, "seebeck_coefficient_by_axis_microvolt_per_K": {"best conducting": {"300 K": [651, 453, 261, 102], "600 K": [737, 539, 342, 151], "900 K": [776, 578, 379, 183]}, "second": {"300 K": [638, 441, 247, 73], "600 K": [718, 520, 322, 135], "900 K": [777, 579, 382, 194]}, "third": {"300 K": [622, 424, 229, 50], "600 K": [703, 505, 308, 127], "900 K": [777, 579, 382, 202]}}, "conductivity_over_relaxation_time_1e18_per_ohm_m_s": {"300 K": [0.013, 0.13, 1.2, 9.5], "600 K": [0.0091, 0.09, 0.89, 7.6], "900 K": [0.0067, 0.067, 0.66, 5.8]}, "conductivity_over_relaxation_time_by_axis_1e18_per_ohm_m_s": {"best conducting": {"300 K": [0.032, 0.32, 3.1, 25], "600 K": [0.024, 0.24, 2.3, 20], "900 K": [0.018, 0.18, 1.7, 15]}, "second": {"300 K": [0.0036, 0.036, 0.35, 2.4], "600 K": [0.0023, 0.023, 0.22, 1.7], "900 K": [0.0016, 0.016, 0.16, 1.4]}, "third": {"300 K": [0.0022, 0.022, 0.21, 1.2], "600 K": [0.0012, 0.012, 0.12, 0.84], "900 K": [0.00083, 0.0083, 0.081, 0.68]}}, "fermi_level_below_the_valence_band_top_eV": {"300 K": [-0.13, -0.07, -0.01, 0.08], "600 K": [-0.33, -0.21, -0.09, 0.05], "900 K": [-0.55, -0.37, -0.19, 0.01]}, "conductivity_mass_in_electron_masses": {"300 K": [2.2, 2.2, 2.3, 3.0], "600 K": [3.1, 3.1, 3.2, 3.7], "900 K": [4.2, 4.2, 4.3, 4.8]}, "seebeck_mass_in_electron_masses": {"300 K": [3.3, 3.3, 3.4, 3.5], "600 K": [3.2, 3.2, 3.2, 3.0], "900 K": [3.0, 3.0, 3.0, 2.8]}, "highest_power_factor_over_relaxation_time_1e10_W_per_m_K2_s": {"300 K": 11, "600 K": 18, "900 K": 20}, "doping_at_that_power_factor_per_cm3": {"300 K": 4e+20, "600 K": 7e+20, "900 K": 1e+21}, "seebeck_coefficient_at_that_power_factor_microvolt_per_K": {"300 K": 153, "600 K": 180, "900 K": 188}, "gap_of_these_bands_eV": 5.96}, "ground_state": {"method": "r²SCAN+rVV10", "program": "dft", "energy_above_hull_meV_per_atom": 0, "magnetic_order": "none"}, "notes_on_the_results": {"notes": ["The bands have a gap of 5.96 eV, against a gap of 5.97 eV without spin–orbit coupling.", "Within 0.3 eV of their top, the valence bands have maxima at Γ (one valley) and at the zone-boundary point k = (1, 0, 0) (one valley, 0.24 eV lower). Here k is in the reciprocal axes of the conventional cell. Valleys with a barrier of under 15 meV between them count as one.", "The values without an axis are for grains of all orientations side by side. In so low a symmetry the axes are the conductivity's principal ones, which are found anew at each doping and temperature. It can conduct under 5% as well along the third as it does at best, so the coefficient there is of little use."]}, "run_times": {"this_property": ["r²SCAN single point (18 atoms, 48 k-points): 7 s on 4 vCPUs (AMD EPYC).", "r²SCAN single point (18 atoms, 180 k-points): 5 s on 16 vCPUs (AMD EPYC).", "r²SCAN single point with band energies (18 atoms, 48 k-points, bands at 92 k-points): 8 s on 16 vCPUs (AMD EPYC).", "r²SCAN single point with band energies (18 atoms, 48 k-points, bands at 5 k-points): 7 s on 4 vCPUs (AMD EPYC).", "r²SCAN+SOC single point with band energies, 3 runs (18 atoms, 48 k-points): from 15 s (bands at 48 k-points) to 30 s (bands at 130 k-points) on 16 vCPUs (AMD EPYC), summing to 61 s.", "BoltzTraP2, band interpolation and Boltzmann transport (18 atoms, 10 bands, 205 irreducible k-points): 6 s on 4 vCPUs (Intel Xeon).", "BoltzTraP2, band interpolation and search for valleys (18 atoms, 10 bands, 205 irreducible k-points): 2 s on 4 vCPUs (Intel Xeon).", "Together these used 21 vCPU-minutes."]}}